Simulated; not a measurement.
{"formula": "Hf2Ni12P7", "space_group": "P-6", "property": "vacancy", "of": {"defect": "Ni vacancy", "site": ["Ni", "3k", 0.5385, 0.1134, 0.5], "charge": 0}, "method": {"name": "r²SCAN supercell, relaxed in a fixed cell", "program": "dft", "known_error": "In 25 pure metals the vacancy's energy was 0.3 eV from the measured one on average and up to 1.1 eV off; no alloy or metallic compound was checked, and of magnetic compounds only two oxides, whose O vacancies were 0.3 and 0.9 eV too high."}, "notes": ["It is in a supercell of 63 atoms that repeats every 9.6 Å.", "In the compound the chemical potential of Ni is at most its element's, and wherever it is lower, the vacancy costs less by as much.", "An element's sites are numbered in the order in which the structure lists them.", "The values leave out spin–orbit coupling."], "structure": {"cell": {"a": 8.929, "c": 3.55}, "sites": [["Hf", "1a", 0, 0, 0], ["Hf", "1d", "1/3", "2/3", 0.5], ["Ni", "3j", 0.1018, 0.3966, 0], ["Ni", "3j", 0.3896, 0.2139, 0], ["Ni", "3k", 0.0543, 0.7704, 0.5], ["Ni", "3k", 0.5385, 0.1134, 0.5], ["P", "1e", "2/3", "1/3", 0], ["P", "3j", 0.0798, 0.6272, 0], ["P", "3k", 0.2555, 0.0426, 0.5]], "relaxed_in": "r²SCAN", "starting_structure": "a calculated one from the Materials Cloud three-dimensional crystals database, as copied in the data set Massive Atomic Diversity"}, "values": {"formation_energy_with_its_atom_put_in_its_element_eV": 0.48, "the_same_with_no_atom_moved_eV": 0.54, "element_as": "ferromagnetic fcc Ni (space group Fm-3m)", "change_of_net_moment_muB": 0.0}, "ground_state": {"method": "r²SCAN", "program": "dft", "energy_above_hull_meV_per_atom": 0, "magnetic_order": "none"}, "notes_on_the_results": {"notes": ["Of the sites that DFT relaxed, the cheapest is Ni4.", "Relaxing moves the nearest atoms: 5 P by under 0.01 Å on average; 7 Ni by under 0.01 Å on average.", "A learned potential (PET-OMat) gave DFT its first guesses, and found no other low minimum by pushing the atoms around this vacancy. Also relaxed: Ni1, 0.35 eV higher (its largest move is Ni's 0.20 Å); Ni2, 0.39 eV higher (its largest move is Ni's 0.16 Å); Ni3, 0.45 eV higher (its largest move is Ni's 0.10 Å). That comparison is only on the relaxation's coarser k-points."]}, "run_times": {"this_property": ["The learned potential PET-OMat, relaxations of a supercell with a vacancy (62 atoms, 4 defect positions): 51 s on 16 vCPUs (AMD EPYC).", "r²SCAN relaxation in a fixed cell, 5 runs (3×3×3 k-mesh): from 80 s to 1.7 min (both of those: 62 atoms, 4 steps) on 16 vCPUs (AMD EPYC), summing to 7.6 min.", "r²SCAN single point, 14 runs: from 45 s (21 atoms, 648 k-points) to 6.2 min (62 atoms, 6×6×6 k-mesh) on 16 vCPUs (AMD EPYC), summing to 30 min.", "r²SCAN single point (21 atoms, 81 k-points): 23 s on 4 vCPUs (AMD EPYC).", "Together these used 10 vCPU-hours.", "Its runs, timed or not, include those on the perfect crystal, but not any shared ones behind its element's energy."]}}